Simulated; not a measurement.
{"formula": "SrPt3P", "space_group": "P4/nmm", "property": "electron–phonon coupling and superconductivity", "method": {"name": "Harmonic phonons and their coupling to the electrons by linear response in r²SCAN, without spin–orbit coupling, and then the isotropic Eliashberg equations, with an assumed μ* of 0.13, the conventional value (arXiv:cond-mat/9604124), which we take at the phonons' root mean square energy", "program": "dft", "known_error": "In our tests on 39 superconductors it gave 0.3 to 5.5 times the measured transition temperature, and typically 1.3 times, on 20 its λ was typically 1.5 times the value inferred from experiment, and a few metals that hardly superconduct, or don't, got transitions of up to 12 K."}, "notes": ["The mesh of phonons stands for a supercell 16 Å wide. The electrons' smearing of 0.4 eV, with which the phonons were calculated, can hide a weak charge-density wave. For the sums over the Fermi surface, the phonons and their coupling were interpolated onto a much denser mesh.", "Our own script gets the gap at 0 K, which is Δ and not 2Δ, from the isotropic transition by Mitrović's fit, the coherence length from that gap, and the penetration depth from λ and the plasma energy, as means over directions for a crystal without defects."], "values": {"electron_phonon_coupling_lambda": 4.08, "lambda_by_the_element_that_moves": {"Sr": 0.21, "Pt": 3.8, "P": 0.07}, "three_lowest_branches_share_of_lambda_percent": 87, "most_strongly_coupled_share_of_the_zone_that_gives_half_of_lambda_percent": 34, "superconducting_temperature_K": 11, "superconducting_temperature_at_other_mu_star_K": {"0.10": 12, "0.16": 10}, "superconducting_temperature_anisotropic_K": 12, "superconducting_temperature_by_mcmillans_formula_K": 7.9, "superconducting_temperature_by_allen_and_dynes_formula_K": 13, "superconducting_gap_meV": 2.6, "gap_spread_percent": 67, "london_penetration_depth_nm": 120, "coherence_length_nm": 7.4, "sommerfeld_coefficient_with_phonon_enhancement_mJ_per_K2_per_mol_of_formula_units": 26, "states_of_both_spins_at_fermi_level_per_eV_per_atom": 0.43, "plasma_energy_eV": 3.7, "root_mean_square_fermi_speed_1e6_m_per_s": 0.47, "coupling_weighted_logarithmic_mean_phonon_energy_meV": 3.5, "coupling_weighted_root_mean_square_phonon_energy_meV": 6.3, "lambda_times_mean_square_phonon_energy_meV2": 160, "phonon_energy_below_which_half_of_lambda_lies_meV": 2.9, "highest_phonon_energy_meV": 54}, "measured": ["Measured: Sommerfeld coefficient 2.54 mJ/(K²·mol of atoms) (polycrystal, specific heat).", "Measured: superconducting temperature 8.5 K (single crystal, electrical resistivity).", "Measured: superconducting temperature 8.4 K (antiperovskite-based tetragonal)."], "structure": {"origin_choice": 2, "cell": {"a": 5.834, "c": 5.416}, "sites": [["Sr", "2a", 0.75, 0.25, 0], ["Pt", "2c", 0.25, 0.25, 0.1367], ["Pt", "4e", 0, 0, 0.5], ["P", "2c", 0.25, 0.25, 0.724]], "relaxed_in": "r²SCAN", "starting_structure": "a calculated one from the Materials Cloud three-dimensional crystals database, as copied in the data set Massive Atomic Diversity"}, "ground_state": {"method": "r²SCAN", "program": "dft", "energy_above_hull_meV_per_atom": 0, "magnetic_order": "none"}, "notes_on_the_results": {"notes": ["Phonons under 2.9 meV give half of λ. Phonons this soft may be real, or too soft. In our test, r²SCAN gave Cd such phonons, and over twice its measured λ.", "The anisotropic transition temperature is from equations that let the gap vary over the Fermi surface, and follow the density of states away from the Fermi level. At a quarter of that temperature, the middle 90% of the states at the Fermi level have gaps of 1.60 to 3.51 meV, a spread of 67% of their mean.", "With an eighth of the points on the mesh for the Fermi surface, λ comes out 2% higher, and the transition 0.2 K higher. The full mesh's density of states is within 3% of the converged one. There were 2 runs, in which the phonons' mesh, the k-points and the Fermi surface's mesh stood for supercells of the following widths. At 12, 35 and 93 Å, the softest phonons depended much on their interpolation, and λ was 4.17. The run at 16, 32 and 97 Å gave this result. At q = (0.5, 0, 0) and q = (0.5, 0, 0.5) in the reciprocal axes of the cell that is given, where a distortion would double the primitive cell, the phonons are merely interpolated, so an instability there could be missed. Correcting the interpolated phonons on a finer mesh of k-points moves λ by 24%, so it is rougher than usual.", "Its λ is over 1.3, and one so large is often overstated. In our test, three compounds with one got about two to four times the λ that measurements give. Spin–orbit coupling is left out, which may matter with Pt."]}, "run_times": {"this_property": ["r²SCAN single point, 2 runs (10 atoms): 5 s (48 k-points) and 29 s (490 k-points) on 4 vCPUs (Intel Xeon).", "r²SCAN relaxation (10 atoms, 200 k-points, 2 steps): 13 s on 4 vCPUs (Intel Xeon 6975P-C).", "r²SCAN DFPT electron–phonon coupling with its ground state, Boltzmann resistivity and Eliashberg equations, 2 runs (10 atoms): 27 min (216 k-points, 8-point q-mesh, 4,096-point fine k- and q-mesh) and 2.0 h (6×6×6 k-mesh, 3×3×3 q-mesh, 18×18×18 fine k- and q-mesh) on 60 vCPUs (AMD EPYC).", "Together these used 147 vCPU-hours."]}}